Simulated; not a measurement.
{"formula": "Zn3GaAlSe6", "space_group": "R3", "property": "point defect", "of": {"defect": "Li on Zn's site"}, "method": {"name": "HSE06 supercell at one k-point, with the atoms held where r²SCAN left them after a search in PBEsol, and corrected for its size", "program": "VASP 6.6.1, with our DFT code for the band gap and the permittivities, and pydefect 0.10.1 for the correction", "known_error": "Only two deep acceptors' levels were checked, which were 0.06 and 0.13 eV deeper than measured; it binds localised holes less deeply than our study in r²SCAN, by up to 2 eV in the widest gaps."}, "notes": ["Charges from +1 to −1 were calculated, in a supercell of 55 atoms whose images lie 10.2 Å apart. There, at one mean-value k-point, away from Γ, VASP relaxed nine defect structures with PBEsol, and then, with r²SCAN, the best at each charge that the defect held. A relaxation stops, often at its first step in the second functional, once it is predicted to gain under 4 meV more in the first or 8 meV in the second, and that gain is counted. One that runs out of steps may have up to 50 meV left. The size correction (after Kumagai and Oba) uses a static permittivity of 9.0 to 9.7 by axis.", "Only the nearest neighbours are listed, so longer bonds may be left out.", "The remaining notes are on the crystal's structure and ground state.", "The gap in r²SCAN is typically 20 to 30% too narrow, by our tests."], "caution": "Some of these results are doubtful; see the notes after them.", "values": {"host_band_gap_eV": 2.58, "stable_charges": [0, -1], "further_charges_may_be_stable": true, "transition_levels": [{"charges": "0/-1", "above_valence_band_eV": null, "below_conduction_band_eV": null}]}, "structure": {"cell": {"a": 6.867, "c": 19.354}, "sites": [["Zn", "9b", 0.0057, 0.3154, 0], ["Ga", "3a", 0, 0, 0.1647], ["Al", "3a", 0, 0, 0.5006], ["Se", "3a", 0, 0, 0.2907], ["Se", "3a", 0, 0, 0.6261], ["Se", "3a", 0, 0, 0.9478], ["Se", "9b", 0.0005, 0.3363, 0.127]], "relaxed_in": "r²SCAN", "starting_structure": "a calculated one, made by putting other elements into a structure from the Materials Project or the Crystallography Open Database and relaxing it with the learned potential PET-OMat"}, "ground_state": {"method": "r²SCAN", "program": "our DFT code", "energy_above_hull_meV_per_atom": 22, "magnetic_order": "none"}, "notes_on_the_results": {"notes": ["VASP then ran HSE06 on three of the defect's structures and on the perfect cell, with the atoms held. Those are the states that were stable in r²SCAN or might become so, and the hybrid hasn't tested any other charge. The valence-band top is the perfect cell's highest level, moved by r²SCAN's step from its k-point to the true top, and the gap of 2.6 eV is HSE06's by our DFT code.", "As the Fermi level rises through the gap, the defect's charge goes from 0 to −1. (0/−1) isn't settled: at a charge of 0, the study in r²SCAN, with self-interaction taken out, traps its hole, and the hybrid binds it less than that study does, and by under 0.6 eV if at all, on a structure from that study. It isn't known whether the defect can turn positive.", "Counting from the valence-band top, the study from r²SCAN's energies, in the same gap, has (0/−1) at 0.83 eV. That study's energy at a charge of 0 isn't plain r²SCAN's, whose self-interaction tends to spread a carrier. The trapped hole's energy is taken from its orbital, as calculated in the same structure without that carrier.", "At a charge of −1, it has 4 Se at 2.42 to 2.55 Å, where Zn had 4 Se at 2.37 to 2.52 Å.", "With self-interaction taken out, the study in r²SCAN traps a hole 0.83 eV from the valence-band top, at a charge of 0. Methods can differ by half an eV or more on such a carrier, even on one structure.", "These further numbers aren't settled. A state at a charge of 0 isn't counted, since a carrier is bound less than in r²SCAN with its self-interaction taken out. If it is counted, then by HSE06's own states, at 0 and −1, (0/−1) lies 0.48 eV above the valence-band top.", "No starting structure put a second hole into the first one's distortion, so a state with two may lie lower than any here, which would deepen its level or add one.", "HSE06 often makes so wide a gap too narrow, by a few tenths of an eV or, in the widest, by over 2 eV, so levels may lie further from one edge or both than is given, and one just inside the true gap may be missed."]}, "run_times": {"this_property": ["Our DFT code, r²SCAN single point (11 atoms, 50 k-points): 6 s on 4 vCPUs (AMD EPYC).", "Our DFT code, HSE06 single point with band energies (11 atoms, 50 k-points, bands at 2 k-points): 2.1 min on 16 vCPUs (Intel Xeon).", "Our DFT code, r²SCAN single point with band energies (11 atoms, 81 k-points, bands at 4 k-points): 8 s on 4 vCPUs (AMD EPYC).", "Our DFT code, r²SCAN DFPT Γ-point phonons, permittivity and Born charges with their ground state (11 atoms, 4×4×4 k-mesh, further k-points of its own for the field's response): 84 s on 16 vCPUs (AMD EPYC).", "pydefect, finite-size charge corrections, 16 runs: 2 to 4 s each on 4 vCPUs, summing to 39 s.", "Its runs, timed or not, include those on the perfect crystal, and the semilocal search for the defect's structures."]}}